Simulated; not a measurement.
{"formula": "SmMg2H7", "space_group": "P4_12_12", "property": "electric field gradients and quadrupole couplings", "method": {"name": "r²SCAN", "program": "our DFT code", "known_error": "In our tests on 74 crystals, 83 quadrupole couplings of various elements lay typically 10% from the measured ones, and within 25% four times in five, though small ones can be far off."}, "notes": ["The gradients are for atoms at rest. Vzz is the tensor's principal value of largest size. A coupling is the size of eQVzz/h, for the isotope's tabulated quadrupole moment Q (Stone, IAEA, INDC(NDS)-0833, 2021). A site's number counts its element's sites in the structure's order.", "Our tests had no ²H.", "Any hyperfine field from the 4f moments of Sm is left out.", "The remaining notes are on the crystal's structure and ground state.", "Sm is calculated as trivalent, with its 4f electrons held in the core, so their moment and levels are left out. Its PAW file is pslibrary's, regenerated with an added f projector that was set by agreement with VASP.", "Sm's empty 4f level may really lie below the conduction band, and narrow the gap.", "The gap in r²SCAN is usually too narrow, unless a real 4f level lies inside it."], "caution": "Some of these results are doubtful; see the notes after them.", "values": {"sites": {"Sm": {"Vzz_1e21_V_per_m2": null}, "Mg": {"Vzz_1e21_V_per_m2": 0.38, "asymmetry": 0.95, "Vzz_axis": "at 71° to the line to its nearest atom, an H", "isotope": "25Mg", "quadrupole_coupling_size_MHz": 1.81, "highest_NQR_line_MHz": 0.482}, "H1": {"Vzz_1e21_V_per_m2": 0.184, "asymmetry": 0.02, "isotope": "2H", "quadrupole_coupling_size_MHz": 0.013, "highest_NQR_line_MHz": 0.01}, "H2": {"Vzz_1e21_V_per_m2": -0.4, "asymmetry": 0.67, "isotope": "2H", "quadrupole_coupling_size_MHz": 0.028, "highest_NQR_line_MHz": 0.025}, "H3": {"Vzz_1e21_V_per_m2": 0.146, "asymmetry": 0.35, "isotope": "2H", "quadrupole_coupling_size_MHz": 0.01, "highest_NQR_line_MHz": 0.008}, "H4": {"Vzz_1e21_V_per_m2": 0.145, "asymmetry": 0.72, "isotope": "2H", "quadrupole_coupling_size_MHz": 0.01, "highest_NQR_line_MHz": 0.009}}}, "structure": {"cell": {"a": 6.198, "c": 9.351}, "sites": [["Sm", "4a", 0.2275, 0.2275, 0], ["Mg", "8b", 0.0302, 0.738, 0.9006], ["H", "4a", 0.7462, 0.7462, 0], ["H", "8b", 0.0261, 0.9615, 0.3777], ["H", "8b", 0.065, 0.4233, 0.824], ["H", "8b", 0.1586, 0.6909, 0.5041]], "relaxed_in": "r²SCAN", "starting_structure": "a calculated one from the Materials Project"}, "ground_state": {"method": "r²SCAN", "program": "our DFT code", "energy_above_hull_meV_per_atom": 33, "magnetic_order_without_4f_moments": "none"}, "notes_on_the_results": {"notes": ["In 10²¹ V/m², Vzz comes out as +6.55 (asymmetry 0.45) at Sm. That isn't given as a value, since the 4f electrons are frozen as a round shell, which leaves out their own gradient.", "Where the asymmetry is near 1, Vzz's sign and axis say little."]}, "run_times": {"this_property": ["Our DFT code, r²SCAN single point with electric field gradients (40 atoms, 100 k-points): 6 s on 16 vCPUs (AMD EPYC)."]}}